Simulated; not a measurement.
{"series": "A radical breaks one of a surface atom's bonds (the etchant: F; the surface: Si₀.₅Ge₀.₅(100)-(2×1), with one F on each dimer atom; the site: 6; the atom's end groups: F; the atom's bonds to the solid: 3; the atom that the radical attacks: the reacting one; the kind of bond: one to the solid)", "what_changes": "the bond", "about": "These values are gathered from the members' own records, and the series may have further members that aren't given here. A pair of members is compared in the methods that have both. The methods disagree on it if two put it in opposite orders, each by more than any stated margin, and it's otherwise too close to tell if one is within that margin. Signs are counted likewise. A percentage is null where the mean size is within the margin. Agreement between methods doesn't show that they're right.", "quantities": [{"quantity": "the reaction energy, in eV", "methods_and_checks": [{"for": ["to *GeF (a dimer bond)"], "about": "Plane-wave PAW DFT on slabs in the DFT code, with no zero-point terms. A learned potential proposed the structures, r²SCAN+rVV10 converged them, and any other method is a single point on those. For five abstractions of H from silanes and germane by H or Br atoms in the gas, whose measured activation energies are 0.03 to 0.22 eV, r²SCAN+rVV10 and HSE06-D3(BJ) gave no barrier, and CCSD(T) on r²SCAN+rVV10's paths was 67% too low, so all missed our mark. The highest step of one atom's removal didn't predict the measured activation energies of eight whole etches of Si and SiO₂, and missed our mark. Three of those, all by halogens or their atoms, had a stage for which no path to a stable product was found, and the other five were off by 0.8 eV on average (about 80%). RPBE has no dispersion term, so can put a state that dispersion binds, as it does a large adsorbed molecule, far too high. The methods' agreement is therefore also counted without it. A value “on a cluster” is a hybrid's on the slab, corrected to the named method on a cluster that is cut from it, and so isn't independent of that hybrid's."}, {"for": ["to *Si (a back bond)"], "about": "Plane-wave PAW DFT on slabs in the DFT code, with no zero-point terms. A learned potential proposed the structures, r²SCAN+rVV10 converged them, and any other method is a single point on those. For five abstractions of H from silanes and germane by H or Br atoms in the gas, whose measured activation energies are 0.03 to 0.22 eV, r²SCAN+rVV10 and HSE06-D3(BJ) gave no barrier, and CCSD(T) on r²SCAN+rVV10's paths was 67% too low, so all missed our mark. The highest step of one atom's removal didn't predict the measured activation energies of eight whole etches of Si and SiO₂, and missed our mark. Three of those, all by halogens or their atoms, had a stage for which no path to a stable product was found, and the other five were off by 0.8 eV on average (about 80%). RPBE has no dispersion term, so can put a state that dispersion binds, as it does a large adsorbed molecule, far too high. The methods' agreement is therefore also counted without it."}], "members": [{"member": "to *GeF (a dimer bond)", "note": "Its own record lists a doubt. A search for the etchant's first reaction there has a record of its own.", "r²SCAN+rVV10": -4.54, "HSE06-D3(BJ)": -4.25, "rev-vdW-DF2": -4.67, "RPBE": -3.98, "ωB97M-V on a cluster": -4.46}, {"member": "to *Si (a back bond)", "note": "Its own record lists a doubt. A search for the etchant's first reaction there has a record of its own. It's to the lowest product found. The first search's product gives -3.65 eV in r²SCAN+rVV10.", "r²SCAN+rVV10": -3.79, "HSE06-D3(BJ)": -3.53, "rev-vdW-DF2": -3.9, "RPBE": -3.41}], "agreement": {"margin": 0.03, "all methods but RPBE and ωB97M-V on a cluster": {"on_each_member's_sign": {"agree": 2, "disagree": 0}, "on_each_pair's_order": {"agree": 1, "disagree": 0}}, "all methods": {"on_each_member's_sign": {"agree": 2, "disagree": 0}, "on_each_pair's_order": {"agree": 1, "disagree": 0}}, "HSE06-D3(BJ) against r²SCAN+rVV10": {"on_each_member's_sign": {"agree": 2, "disagree": 0}, "on_each_pair's_order": {"agree": 1, "disagree": 0}, "mean_difference": 0.275, "mean_absolute_difference_as_percent_of_the_mean_size": 6.6, "mean_absolute_difference_in_changes_between_members_as_percent_of_their_mean_size": 4.0}, "rev-vdW-DF2 against r²SCAN+rVV10": {"on_each_member's_sign": {"agree": 2, "disagree": 0}, "on_each_pair's_order": {"agree": 1, "disagree": 0}, "mean_difference": -0.12, "mean_absolute_difference_as_percent_of_the_mean_size": 2.9, "mean_absolute_difference_in_changes_between_members_as_percent_of_their_mean_size": 2.7}, "RPBE against r²SCAN+rVV10": {"on_each_member's_sign": {"agree": 2, "disagree": 0}, "on_each_pair's_order": {"agree": 1, "disagree": 0}, "mean_difference": 0.47, "mean_absolute_difference_as_percent_of_the_mean_size": 11.3, "mean_absolute_difference_in_changes_between_members_as_percent_of_their_mean_size": 24.0}}}]}